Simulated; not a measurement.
{"formula": "SrLaSbTe", "space_group": "R3m", "property": "point defect", "of": {"defect": "Mn on La's site"}, "method": {"name": "r²SCAN+rVV10 supercell at one k-point, searched from several starting structures in PBEsol, corrected for its size, and set against HSE06's band edges", "program": "VASP 6.6.1, with our DFT code for the band edges and the permittivity, and pydefect 0.10.1 for the correction", "known_error": "Twenty-nine levels of Ti to Cu, nearly all in tetrahedral semiconductors, were 0.2 eV from measured ones on average, but both in gaps of over 3.5 eV were 0.8 too high; formation energies were 0.5 eV off for Schottky and Frenkel pairs, nearly all in halides, and a like calculation of neutral oxygen vacancies was 0.8 eV off."}, "notes": ["Charges from +4 to −2 were calculated, in a supercell of 48 atoms whose images lie 12.4 Å apart. There, at one mean-value k-point, away from Γ, VASP relaxed 44 defect structures with PBEsol, and then, with r²SCAN+rVV10, the best at each charge that the defect held. A relaxation stops, often at its first step in the second functional, once it is predicted to gain under 4 meV more in the first or 8 meV in the second, and that gain is counted. One that runs out of steps may have up to 50 meV left. The size correction (after Kumagai and Oba) uses a static permittivity of 14.7 to 19.0 by axis.", "The remaining notes are on the crystal's structure and ground state.", "Without spin–orbit coupling, a narrow gap in r²SCAN+rVV10 of a compound of Sb, Te, Hg or Tl can be too wide as well as too narrow.", "With spin–orbit coupling a gap in r²SCAN+rVV10 is usually too narrow, so it needn't be nearer the real one than the gap without."], "caution": "Some of these results are doubtful; see the notes after them.", "structure": {"cell": {"a": 4.674, "c": 22.954}, "sites": [["Sr", "3a", 0, 0, 0], ["La", "3a", 0, 0, 0.4928], ["Sb", "3a", 0, 0, 0.7514], ["Te", "3a", 0, 0, 0.2448]], "relaxed_in": "r²SCAN+rVV10", "starting_structure": "a calculated one from the Alexandria database"}, "values": {"host_band_gap_eV": 0.91, "stable_charges": [1, 0, -1], "further_charges_may_be_stable": true, "transition_levels": [{"charges": "+1/0", "above_valence_band_eV": 0.04, "below_conduction_band_eV": 0.87}, {"charges": "0/-1", "above_valence_band_eV": 0.15, "below_conduction_band_eV": 0.76}], "formation_energy_with_fermi_level_at_valence_band_top_eV": {"+4": 1.99, "+1": 1.61, "0": 1.66, "-1": 1.81}, "formation_energy_with_fermi_level_in_mid_gap_eV": 1.35, "growth_for_these_energies": {"favours_the_defect": "most", "chemical_potentials_from_elements_at_0_K_eV": {"Mn": 0.0, "La": -2.56}, "in_equilibrium_with": ["the phases into which the crystal would decompose, in its place", "solid LaSb from the Materials Project", "solid MnSb from the Materials Project"]}, "unpaired_electrons": {"+1": 3, "0": 4, "-1": 5}, "capture_of_a_carrier": {"charge_before": 0, "captures": "electron", "zero_phonon_line_eV": 0.76, "relaxation_energy_eV": 0.37, "mean_phonon_energy_meV": 11, "huang_rhys_factor": 32.2, "classical_barrier_to_nonradiative_capture_eV": 0.1, "emission_peak_if_radiative_eV": 0.39, "emission_width_at_300_K_eV": 0.33}}, "ground_state": {"method": "r²SCAN+rVV10", "program": "our DFT code", "energy_above_hull_meV_per_atom": 66, "magnetic_order": "none"}, "notes_on_the_results": {"notes": ["Aligned by the mean electrostatic potential, HSE06's valence-band top lies 0.13 eV below r²SCAN+rVV10's, and its conduction-band bottom 0.06 eV above r²SCAN+rVV10's, whose gap is 0.73 eV with the supercell's settings. These values leave out spin–orbit coupling, which narrows the ground state's gap by 0.20 eV. Unless it is said below, a deep level stays put while those edges move, so its depth changes by that edge's shift.", "At a charge of +1, with three unpaired electrons and 86% of the atoms' spin on one Mn, it has 3 Sb at 2.80 to 2.86 Å and 2 Te at 3.08 to 3.52 Å, where La had 3 Sb at 3.20 Å and 3 Te at 3.34 Å (of which 1 Te is now 3.65 Å away), and lies 0.3 Å off the site. At a charge of 0, with four unpaired electrons and 92% of the atoms' spin on one Mn, it has 3 Sb at 2.75 to 2.88 Å and 1 Te at 3.08 Å, where La had 3 Sb at 3.20 Å and 3 Te at 3.34 Å (of which 2 Te are now 3.84 to 3.93 Å away), and lies 0.6 Å off the site. At a charge of −1, with five unpaired electrons and 97% of the atoms' spin on one Mn, it has 3 Sb at 2.81 Å, where La had 3 Sb at 3.20 Å and 3 Te at 3.34 Å (of which 3 Te are now 3.84 Å away), and lies 0.8 Å off the site.", "These energies put the crystal 66 meV per atom above its competing phases of other formulas, so it is taken as level with them, which narrows the chemical potentials' range or fixes them.", "At a charge of 0 the defect can capture an electron from the conduction-band bottom, which frees 0.76 eV. The atoms then move, by 6.9 amu^½ Å in mass-weighted distance, and give 0.37 eV to phonons, so the emission peaks at 0.39 eV. Of that relaxation, 0.09 eV is the correction for the cell's size, mostly for the ions' polarisation beyond it. The motion and its forces are only those within the cell. By the forces that set off that motion, the phonons' mean energy is 11 meV, and so the Huang–Rhys factor is 32. That makes the band 0.15 eV wide at half its height in the cold, and 0.33 eV at 300 K. The two states' parabolas cross 0.10 eV up, which is the classical barrier to capture without light. Any error in HSE06's gap passes into these energies. Stiff modes rule the phonons' mean energy, so the Huang–Rhys factor is a lower bound. This isn't the light of a transition within Mn's own d or f shells, which wasn't calculated. In our tests in GaN, this method's emission peaks were 0.15 to 0.9 eV too low.", "Where Mn has a partly filled d or f shell, its levels are less sure, since r²SCAN misplaces such a shell. At a charge of +4 a state with two unpaired electrons lay lowest in PBEsol, but had some of its charge in a band. So the one that was kept, with four unpaired electrons, may be an excited state, and that charge more stable than it seems. Much of the conduction-band bottom lies on La, whose 4f levels r²SCAN+rVV10 misplaces, so the defect's levels are less sure than usual.", "With the Fermi level at the valence-band top, the formation energy is 6.81 eV at a charge of −2. By these runs that charge is never stable, and in a larger cell the defect may not keep it.", "No growth is in equilibrium with so unstable a crystal. Its own atoms' chemical potentials are on average 0.07 eV higher than those that are used, and one element's may be many times that, which would shift the formation energies, but not the levels.", "At a charge of +4, where it isn't stable, the last carriers may be the band's own, which only so small a cell holds near the defect. The level (+1/0) lies inside r²SCAN's own valence band, and would leave the gap if it moved with that edge to HSE06's. The level (+1/0) lies so near the valence-band top that the charge +1 may not be stable. The charge 0 is stable by only 0.06 eV, which is within this method's error, so it may not be stable at all. Only the nearest neighbours are listed, so longer bonds may be left out."]}, "run_times": {"this_property": ["Our DFT code, r²SCAN single point, 2 runs (4 atoms): 5 s (64 k-points) and 9 s (256 k-points) on 4 vCPUs (AMD EPYC).", "Our DFT code, r²SCAN single point with band energies, 3 runs (4 atoms): from 6 s (108 k-points, bands at 4 k-points) to 13 s (196 k-points, bands at 98 k-points) on 4 vCPUs (AMD EPYC), summing to 27 s.", "Our DFT code, HSE06 single point (4 atoms, 108 k-points): 15 s on 16 vCPUs (AMD EPYC).", "Our DFT code, r²SCAN DFPT Γ-point phonons, permittivity and Born charges with their ground state (4 atoms, 196 k-points, further k-points of its own for the field's response): 38 s on 16 vCPUs (AMD EPYC).", "pydefect, finite-size charge corrections, 47 runs: 2 to 3 s each on 4 vCPUs, summing to 1.9 min.", "Its runs, timed or not, include those on the perfect crystal, and any on an element, but not those behind its hull of competing phases."]}}